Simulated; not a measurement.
{"formula": "Ag2Mn2TaS6", "space_group": "C2/m", "property": "relaxed structure and formation energy", "method": {"name": "r²SCAN", "program": "dft", "known_error": "On magnetic metals in our tests, it missed measured formation enthalpies by 0.08 eV per atom and volumes by 2% on average. Its competing phases and elements may have used any of our builds. Put on one zero, their energies agreed within 0.13 meV per atom in nine of ten, but about one magnetic run in fifty ended in another state."}, "notes": ["A learned potential took the relaxation's first steps, and DFT finished it. No distortion of lower symmetry was looked for, except any that an order of spins or orbitals brings, so the crystal may be unstable against one.", "The values with spin–orbit coupling rest on a further run, with no atom moved and the spins started along c. All the others leave it out.", "The hull is built from a list of measured and predicted phases of these elements, in the same method. Most of those were relaxed by a learned potential and then loosely by DFT, which in a few left the potential's cell as it was.", "In our tests the cohesive energies of 22 transition metals missed by 0.4 eV per atom on average, and a compound carries its elements' errors in proportion.", "The states at the Fermi level are averaged over about 0.1 eV.", "A label such as S1 counts that element's sites, in the structure's order.", "Our list of phases has no other structure of this formula, so none was compared.", "Without a U, r²SCAN can turn an insulating sulfide or selenide with moments into a metal, as r²SCAN did GaV₄S₈ in our tests, though most such metals had no gap in HSE06 either.", "r²SCAN can give a metal moments that are too large, or that the real one lacks, and can choose the wrong order."], "caution": "Some of these results are doubtful; see the notes after them.", "structure": {"cell": {"a": 6.096, "b": 10.922, "c": 6.33, "beta": 89.91}, "sites": [["Ag", "4g", 0, 0.3354, 0], ["Mn", "4h", 0, 0.3336, 0.5], ["Ta", "2c", 0, 0, 0.5], ["S", "4i", 0.3195, 0, 0.7256], ["S", "8j", 0.1692, 0.1616, 0.2811]], "relaxed_in": "r²SCAN", "before_relaxation": {"source": "a calculated one from the Alexandria database", "space_group": "C2/m", "cell": {"a": 5.69, "b": 10.063, "c": 7.859, "beta": 107.48}, "sites": [["Ag", "4g", 0, 0.1867, 0], ["Mn", "4h", 0, 0.3493, 0.5], ["Ta", "2c", 0, 0, 0.5], ["S", "4i", 0.4321, 0, 0.6966], ["S", "8j", 0.0998, 0.1781, 0.3197]]}}, "values": {"formation_energy_eV_per_atom": -0.744, "energy_above_hull_meV_per_atom": 61, "cohesive_energy_eV_per_atom": 4.19, "band_gap_eV": 0.0, "states_at_fermi_level_per_eV_per_atom": 0.24, "unenhanced_sommerfeld_coefficient_mJ_per_K2_per_mol_of_atoms": 0.56, "density_g_per_cm3": 5.51, "volume_Å3_per_atom": 19.16, "magnetic_order": "antiferromagnetic", "kind_of_order_is_decided_in_this_method": true, "net_moment_μB_per_formula_unit": 0.0, "formation_energy_with_spin_orbit_eV_per_atom": -0.742, "band_gap_with_spin_orbit_eV": 0.0, "states_at_fermi_level_with_spin_orbit_per_eV_per_atom": 0.24, "dimensions_of_bonding": 3, "is_polar": false, "nearest_neighbours_Å": {"Ta–S": 2.42, "Mn–S": 2.45, "Ag–S": 2.69}, "neighbours": {"Ag": "6 S (2 at 2.69, 2 at 2.73 and 2 at 2.80 Å) [AgS₆ octahedron, angles 82 to 99°]", "Mn": "6 S (2 at 2.45, 2 at 2.55 and 2 at 2.56 Å) [MnS₆ octahedron, angles 85 to 93°]", "Ta": "6 S (2 at 2.42 and 4 at 2.47 Å) [TaS₆ octahedron]", "S1": "1 Ta at 2.42 Å, 2 Mn at 2.56 Å and 2 Ag at 2.73 Å", "S2": "2 Mn at 2.45 and 2.55 Å, 1 Ta at 2.47 Å and 2 Ag at 2.69 and 2.80 Å"}, "shortest_distances_of_other_pairs_Å": {"Ag–Mn": 3.16, "Mn–Ta": 3.55, "Mn–Mn": 3.55, "Ag–Ag": 3.57}, "lowest_mixture_of_other_formulas": [{"formula": "Ag3TaS4", "space_group": "P-43m", "share_of_atoms": 0.364, "formation_energy_eV_per_atom": -0.575, "structure_is_by_analogy": true}, {"formula": "MnS", "space_group": "F-43m", "share_of_atoms": 0.273, "formation_energy_eV_per_atom": -1.12, "structure_is_from": "the Materials Project"}, {"formula": "AgTaS3", "space_group": "P-1", "share_of_atoms": 0.227, "formation_energy_eV_per_atom": -0.811, "structure_is_from": "our own calculations"}, {"formula": "MnS2", "space_group": "P-3m1", "share_of_atoms": 0.136, "formation_energy_eV_per_atom": -0.782, "structure_is_by_analogy": true}], "energy_above_that_mixture_meV_per_atom": 61}, "notes_on_the_results": {"notes": ["The crystal's relaxation moved far from the starting structure.", "Through its 6 S, Ag shares faces with 2 Mn, edges with 3 Ag, and corners with 6 Mn and 6 Ta. Through its 6 S, Mn shares faces with 2 Ag, edges with 3 Mn and 3 Ta, and corners with 6 Ag. Through its 6 S, Ta shares edges with 6 Mn, and corners with 12 Ag.", "The formation energy is relative to fcc Ag, antiferromagnetic δ-Mn (lower in r²SCAN than its usual form), bcc Ta and orthorhombic S₈.", "The MnS in the mixture lies 45 meV per atom below its usual form, which is in space group Fm-3m (COD 9008675).", "The AgTaS₃ in the mixture lies 11 meV per atom below a measured form, which is in space group Cmcm (COD 1509528).", "It has no gap, as the valence and conduction bands overlap, by at least 0.22 eV.", "With spin–orbit coupling it has no gap, as the valence and conduction bands overlap by at least 0.21 eV. Without it there is none, as they overlap by at least 0.22 eV. The two overlaps come from different k-points, so a change in them needn't all be the coupling's."]}, "run_times": {"relaxation_and_ground_state": ["The learned potential PET-OMat, first guess at the structure, which DFT may not use (11 atoms): 9 s on 4 vCPUs (Intel Xeon).", "r²SCAN single point (11 atoms, 45 k-points, spin-polarised): 29 s on 4 vCPUs (AMD EPYC).", "r²SCAN single point, 4 runs (11 atoms, spin-polarised, light settings): from 29 s (245 k-points) to 2.3 min (240 k-points) on 16 vCPUs (AMD EPYC), summing to 6.7 min.", "r²SCAN relaxation, 19 runs (spin-polarised): from 18 s (11 atoms, 192 k-points, 3 steps) to 3.1 min (22 atoms, 105 k-points, 20 steps) on 16 vCPUs (AMD EPYC), summing to 24 min.", "r²SCAN single point (11 atoms, 245 k-points, light settings): 9 s on 4 vCPUs (AMD EPYC).", "r²SCAN single point, 32 runs (spin-polarised): from 9 s (11 atoms, 240 k-points, light settings) to 69 s (44 atoms, 60 k-points, light settings) on 16 vCPUs (AMD EPYC), summing to 12 min.", "r²SCAN single point with band energies, 3 runs (22 atoms, 256 k-points, spin-polarised): from 34 s (bands at 16 k-points) to 75 s (bands at 160 k-points) on 16 vCPUs (AMD EPYC), summing to 2.6 min.", "r²SCAN single point with density of states (22 atoms, 45 k-points, 360-point k-mesh for the density of states, spin-polarised): 32 s on 16 vCPUs (AMD EPYC).", "r²SCAN+SOC single point with density of states (22 atoms, 45 k-points, 360-point k-mesh for the density of states): 1.8 min on 16 vCPUs (AMD EPYC).", "r²SCAN+SOC single point with band energies (22 atoms, 45 k-points, bands at 13 k-points): 49 s on 16 vCPUs (AMD EPYC).", "Together these used 13 vCPU-hours."]}}